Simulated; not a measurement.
{"formula": "CdRhF6", "space_group": "R-3", "property": "band gap and magnetic moments under pressure", "method": {"name": "r²SCAN, from cells of slightly less and more volume with the shape and atoms relaxed, at 0 K", "program": "dft", "known_error": "In our tests of r²SCAN on nine mostly stiff crystals without moments, the gap's dE/d ln V was on average 1.0 eV from the measured one and its dE/dP 7 meV per GPa, though a soft crystal's error per GPa can be many times that, and those tests say nothing of a magnet's slopes."}, "notes": ["The remaining notes are on the crystal's structure and ground state.", "r²SCAN can choose the wrong magnetic order, or give one to a crystal that really has none."], "caution": "Some of these results are doubtful; see the notes after them.", "values": {"gap_slope_with_pressure_meV_per_GPa": -28.1, "gap_slope_with_log_volume_eV": 0.74, "least_direct_gap_slope_with_log_volume_eV": 0.78, "log_moment_slope_with_log_volume": 0.04, "hydrostatic_bulk_modulus_GPa": 26.4}, "structure": {"cell": {"a": 5.123, "c": 14.452}, "sites": [["Cd", "3a", 0, 0, 0], ["Rh", "3b", 0, 0, 0.5], ["F", "18f", 0.0091, 0.3073, 0.4222]], "relaxed_in": "r²SCAN", "starting_structure": "a calculated one from the Materials Project"}, "ground_state": {"method": "r²SCAN", "program": "dft", "energy_above_hull_meV_per_atom": 0, "band_gap_eV": 0.37, "magnetic_order": "ferromagnetic", "kind_of_order_is_decided_in_this_method": false}, "notes_on_the_results": {"notes": ["With 1% less and more volume (steps of 0.01 in ln V), and the shape and atoms relaxed, in the same magnetic order, the pressure changes by +0.28 and −0.25 GPa, which is a bulk modulus of 26.4 GPa. Each 1% of volume changes a by 0.49% and c by 0.01%.", "The r²SCAN gap changes by −7 meV when squeezed and by +7 meV when stretched, so dE/d ln V is 0.74 eV and dE/dP is −28.1 meV per GPa.", "The least direct gap changes by −8 meV when squeezed and by +8 meV when stretched, so its dE/d ln V is 0.78 eV and its dE/dP is −29.6 meV per GPa.", "The integral of the spin density's size, which is 0.14 μB per atom, changes by −0.05% when squeezed and by +0.04% when stretched, so d ln m/d ln V is 0.04. The net moment doesn't change.", "A slope of under 1 eV in the volume is within the method's error, so even its sign is unsure.", "The remaining notes are on the crystal's structure and ground state.", "The magnetic order is undecided, since the lowest states are too close to rank with confidence.", "The gap depends on the order: in r²SCAN and on the same k-points, another state, with opposed spins and no net moment, has a gap that is 0.07 eV wider.", "Without a U, the gap in r²SCAN of a compound with moments on an open d shell can be several times too narrow.", "The ground state leaves out spin–orbit coupling, which is strong on Rh, and can change or remove the moments, and with them the order and any gap."]}, "run_times": {"this_property": ["r²SCAN relaxation in a fixed cell, 7 runs (8 atoms, 432 k-points, spin-polarised): from 8 s (1 step) to 16 s (2 steps) on 16 vCPUs (AMD EPYC), summing to 83 s.", "r²SCAN single point with band energies, 3 runs (8 atoms, 432 k-points, bands at 52 k-points, spin-polarised): 8 to 10 s each on 16 vCPUs (AMD EPYC), summing to 27 s.", "Together these used 29 vCPU-minutes."]}}